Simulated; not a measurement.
{"formula": "C13H13N3O3", "space_group": "P-1", "property": "refractive index and optical absorption", "method": {"name": "r²SCAN+rVV10 by independent particles, moved to HSE06's gap, without excitons, local fields, phonons or spin–orbit coupling", "program": "dft", "known_error": "In our tests on three crystals of molecules or rare-gas atoms the refractive index was 6 to 9% too high, partly because their relaxed cells are denser than the measured ones."}, "notes": ["Local fields, which are strong in a molecule or a molecular ion, would lower the index most along its bonds, and can halve the birefringence, though they hardly changed a carbonate's.", "The onsets rest on HSE06's gap, which is too narrow in such crystals, and leave out excitons, which lower a real edge and so take back much of that error, or reverse it. In our two tests, that gap lay 0.3 and 0.4 eV above the measured edge of absorption.", "Coordinates of k are in the reciprocal axes of the conventional cell."], "caution": "The crystal's structure or ground state is in some doubt; see the notes after the results.", "values": {"refractive_index_at_long_wavelengths": 1.96, "electronic_permittivity": 3.96, "refractive_index_at_589_nm": 2.37, "refractive_index_at_589_nm_by_polarisation": {"at 41° from c": 1.57, "at 43° from b": 2.19, "at 30° from a": 3.29}, "birefringence_at_long_wavelengths": 0.84, "birefringence_at_589_nm": 1.716, "abbe_number": null, "onset_of_direct_absorption_at_1_per_μm_eV": 2.02, "onset_above_band_gap_eV": 0.01, "onset_of_direct_absorption_at_10_per_μm_eV": 2.28, "direct_absorption_at_589_nm_per_μm": 7.3, "efficiency_of_an_ideal_solar_cell_0.5_μm_thick_by_direct_absorption_percent": 22.0}, "structure": {"cell": {"a": 7.871, "b": 8.094, "c": 10.227, "alpha": 67.89, "beta": 75.48, "gamma": 76.19}, "sites": [["C", "2i", 0.0053, 0.3249, 0.1635], ["C", "2i", 0.1318, 0.7812, 0.8035], ["C", "2i", 0.1568, 0.5181, 0.147], ["C", "2i", 0.2285, 0.1549, 0.0119], ["C", "2i", 0.2484, 0.1509, 0.4342], ["C", "2i", 0.2559, 0.4453, 0.5138], ["C", "2i", 0.2542, 0.0016, 0.3962], ["C", "2i", 0.2692, 0.4101, 0.0727], ["C", "2i", 0.2985, 0.729, 0.7412], ["C", "2i", 0.3955, 0.2397, 0.3873], ["C", "2i", 0.4058, 0.9382, 0.3128], ["C", "2i", 0.4484, 0.9737, 0.733], ["C", "2i", 0.4489, 0.8223, 0.6978], ["H", "2i", 0.0944, 0.9054, 0.8287], ["H", "2i", 0.1306, 0.1974, 0.5006], ["H", "2i", 0.1345, 0.489, 0.4683], ["H", "2i", 0.1392, 0.9335, 0.4325], ["H", "2i", 0.1559, 0.1955, 0.9237], ["H", "2i", 0.2046, 0.0225, 0.0878], ["H", "2i", 0.2344, 0.3393, 0.618], ["H", "2i", 0.2922, 0.5595, 0.5259], ["H", "2i", 0.3224, 0.6035, 0.7193], ["H", "2i", 0.33, 0.0216, 0.798], ["H", "2i", 0.3702, 0.1504, 0.9698], ["H", "2i", 0.4038, 0.4108, 0.0145], ["H", "2i", 0.4085, 0.8223, 0.283], ["O", "2i", 0.0869, 0.7586, 0.2261], ["O", "2i", 0.3518, 0.7063, 0.1037], ["O", "2i", 0.4018, 0.3859, 0.4182], ["N", "2i", 0.0048, 0.5339, 0.7975], ["N", "2i", 0.172, 0.2887, 0.0835], ["N", "2i", 0.2004, 0.6683, 0.1607]], "relaxed_in": "r²SCAN+rVV10", "starting_structure": "a measured one from the Crystallography Open Database"}, "ground_state": {"method": "r²SCAN+rVV10", "program": "dft", "energy_above_hull_meV_per_atom": 325, "magnetic_order": "none"}, "notes_on_the_results": {"notes": ["Every transition is moved up by 0.63 eV, which makes the least direct gap 2.02 eV, as in HSE06. That is also its band gap, to within 0.02 eV.", "The transition across r²SCAN+rVV10's least direct gap, at the zone-boundary point k = (0.5, 0.5, 0), is weak: its Kane energy 2|p|²/m is 0.33 eV, as a mean over polarisations. The first transition at that point whose mean Kane energy is 1 eV or more lies 0.86 eV higher.", "Some polarisation reaches 1 per μm at 2.02 eV, and at 2.31 eV all of them do, a spread of 0.30 eV. The first polarisation lies at 28° from b and the last at 35° from c, 80° apart.", "Up to 9 eV, the mean ε₂, smoothed by 0.1 eV, has 7 peaks, of which the lowest in energy and the most prominent are 2.9 at 2.4 eV, 3.4 at 3.0 eV, 2.7 at 3.7 eV and 3.0 at 5.8 eV.", "Light of 589 nm lies above the direct gap, so the index there is the real part of a complex one, which we haven't tested and which can change fast with the wavelength. The mean index doesn't rise from 656 nm to 486, where it is 2.26 and 2.20, so it has no Abbe number.", "The mean indices, the absorption, its onsets and the efficiency are from n and k averaged over the three principal polarisations, whose permittivities are the eigenvalues of the complex tensor. The electronic permittivity is the mean of those eigenvalues in the static limit, and so needn't be the mean index squared. At 589 nm the three polarisations have indices of 1.61, 2.26 and 3.24, and coefficients 4πk/λ of 0.69, 1.6 and 20 per μm. The principal polarisations aren't all linear here, so their indices differ from those of linear ones, which give the birefringence. The onsets that are given for single polarisations are for linear ones, which needn't be these. Where the polarisations differ much, a real film or powder can be far from their mean, depending on its grains' size and orientation.", "Sunlight (AM1.5G) offers 14.5 mA/cm² above the band gap of 2.00 eV, of which a film 500 nm thick on a mirror, with no reflection at its front, absorbs 14.0. With only the radiative loss of a perfect absorber with that gap, a film's efficiency would be 22.0%.", "The remaining notes are on the crystal's structure and ground state.", "In our tests on crystals of molecules, so narrow a gap in r²SCAN+rVV10 was typically 25 to 40% narrower than HSE06's, which may itself be too narrow."]}, "run_times": {"this_property": ["HSE06 single point with band energies (64 atoms, 24 k-points, bands at 5 k-points): 60 s on 32 vCPUs (Intel Xeon).", "r²SCAN+rVV10 single point with independent-particle optics (64 atoms, 36 k-points, 244 bands, k·p interpolation between the k-points): 30 s on 16 vCPUs (AMD EPYC).", "r²SCAN+rVV10 single point with independent-particle optics (64 atoms, 36 k-points, 1 k-point for the optics, 76 empty bands): 55 s on 16 vCPUs (Intel Xeon).", "Together these used 55 vCPU-minutes."]}}